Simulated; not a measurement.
{"formula": "Ag7Al3", "space_group": "C2/m", "property": "orbital make-up of the electronic states", "method": {"name": "r²SCAN, with Löwdin's projections of the states", "program": "our DFT code", "known_error": "In our tests on 61 crystals, our DFT code and VASP agreed within 0.05 eV on a centre and 1 point on a share nine times in ten, but another choice of orbitals often changes a share by 10 to 60% of itself, and typically moves a centre by 0.1 eV, or by 0.3 for an early metal's d and 0.7 for a metal's p."}, "notes": ["Our DFT code projects the states on free atoms' orbitals, made orthogonal by Löwdin's method, and our own script averages over energy, so counts and shares are approximate.", "A shell's centre is the mean energy of the middle 80% of its filled states, over all its element's atoms, and its marks are the means around their 10% and 90% points. Its count includes its share of the bonds, so a formally empty shell has one too.", "Energies are from the Fermi level, and states are counted down to −12 eV, or −17 for Al 3p. A shell may have gaps between its marks, so its centre is a mean and needn't be a level. Weight in a distant band can pull a mark far out, and the centre too.", "Densities of states are of both spins, and are converged to about 5%, except beside narrow peaks and in dips. Those at the Fermi level are averaged over about 0.1 eV, so beside a steep edge they take in its tail.", "The rest of the states lies in shells that aren't named, such as most elements' outer s, or in no orbital, as between the atoms. Most metals' empty p shells aren't projected on, so their neighbours' counts and shares take in part of that weight."], "structure": {"cell": {"a": 14.54, "b": 4.104, "c": 5.687, "beta": 103.04}, "sites": [["Ag", "2a", 0, 0, 0], ["Ag", "4i", 0.2025, 0, 0.6116], ["Ag", "4i", 0.3931, 0, 0.1846], ["Ag", "4i", 0.405, 0, 0.6902], ["Al", "2c", 0, 0, 0.5], ["Al", "4i", 0.1986, 0, 0.1098]], "relaxed_in": "r²SCAN", "starting_structure": "a calculated one from the Alexandria database"}, "values": {"filled_shells": {"Ag 4d": {"electrons_per_atom": 9.8, "centre_eV": -5.45, "lower_mark_eV": -6.7, "upper_mark_eV": -4.1}, "Al 3p": {"electrons_per_atom": 2.6, "centre_eV": -3.65, "lower_mark_eV": -7.2, "upper_mark_eV": -0.6}}, "states_at_the_fermi_level_per_eV_per_atom": 0.26, "mean_states_per_eV_per_atom_in_ranges_from_the_fermi_level": {"−1.5 to 0 eV": 0.29, "−0.3 to 0 eV": 0.26, "0 to 0.3 eV": 0.26, "0 to 1.5 eV": 0.26}, "shares_at_the_fermi_level_percent": {"Al 3p": 52, "Ag 4d": 13, "the rest": 35}, "states_at_the_fermi_level_per_eV_per_atom_of_its_element": {"Ag 4d": 0.048, "Al 3p": 0.45}}, "ground_state": {"method": "r²SCAN", "program": "our DFT code", "energy_above_hull_meV_per_atom": 28, "magnetic_order": "none"}, "notes_on_the_results": {"notes": ["Within 1.5 eV of the Fermi level the density of states, per eV and atom and averaged over about 0.1 eV, is highest (0.32) at the lower end of that range. Within 1.5 eV of the Fermi level it is lowest (0.23) at +0.85 eV."]}, "run_times": {"this_property": ["Our DFT code, r²SCAN single point with density of states (10 atoms, 567 k-points, 3,468-point k-mesh for the density of states): 49 s on 16 vCPUs (AMD EPYC)."]}}